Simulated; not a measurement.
{"formula": "SrMgSbF", "space_group": "P4/nmm", "property": "point defect", "of": {"defect": "Co on Mg's site"}, "method": {"name": "DD-RSH-CAM supercell at one k-point, with the atoms held where r²SCAN left them after a search in PBEsol, and corrected for its size", "program": "VASP 6.6.1, with our DFT code for the band gap and the permittivities, and pydefect 0.10.1 for the correction", "known_error": "Only four levels of V to Ni in semiconductors were checked, which were 0.5 eV from measured ones on average and up to 1.2."}, "notes": ["Charges from +3 to −3 were calculated, in a supercell of 48 atoms whose images lie 10.0 Å apart. There, at one mean-value k-point, away from Γ, VASP relaxed 35 defect structures with PBEsol, and then, with r²SCAN, the best at each charge that the defect held. A relaxation stops, often at its first step in the second functional, once it is predicted to gain under 4 meV more in the first or 8 meV in the second, and that gain is counted. One that runs out of steps may have up to 50 meV left. The size correction (after Kumagai and Oba) uses a static permittivity of 14.8 to 15.7 by axis.", "Where Co has a partly filled d or f shell, its levels are less sure, since its structures and spins come from semilocal functionals, and a hybrid too can misplace such a shell.", "Only the nearest neighbours are listed, so longer bonds may be left out.", "In our tests on seven alkali halides, DD-RSH-CAM's gap was within 0.45 eV of the measured one in five, and 0.8 and 1.3 eV too wide in the two fluorides. So this gap may be too wide, and levels may lie nearer one edge or both than is given.", "The remaining notes are on the crystal's structure and ground state.", "The gap in r²SCAN is typically 20 to 30% too narrow, by our tests.", "With spin–orbit coupling a gap in r²SCAN is usually too narrow, so it needn't be nearer the real one than the gap without."], "caution": "Some of these results are doubtful; see the notes after them.", "structure": {"origin_choice": 2, "cell": {"a": 4.467, "c": 9.442}, "sites": [["Sr", "2c", 0.25, 0.25, 0.3725], ["Mg", "2a", 0.75, 0.25, 0], ["Sb", "2c", 0.25, 0.25, 0.8121], ["F", "2b", 0.75, 0.25, 0.5]], "relaxed_in": "r²SCAN", "starting_structure": "a calculated one from the Alexandria database"}, "values": {"host_band_gap_eV": 1.98, "stable_charges": [0], "transition_levels": []}, "ground_state": {"method": "r²SCAN", "program": "our DFT code", "energy_above_hull_meV_per_atom": 24, "magnetic_order": "none"}, "notes_on_the_results": {"notes": ["VASP then ran DD-RSH-CAM on five of the defect's structures and on the perfect cell, with the atoms held. Those are the states that were stable in r²SCAN or might become so, with any other spin that lay lowest in PBEsol but that neither of the two could hold, and the hybrid hasn't tested any other charge. The valence-band top is the perfect cell's highest level, moved by r²SCAN's step from its k-point to the true top, and the gap of 2.0 eV is DD-RSH-CAM's by our DFT code. These values leave out spin–orbit coupling, which narrows the ground state's gap by 0.17 eV. DD-RSH-CAM's share of exact exchange falls from 100% at short range to 16% at long range, which is the inverse of the crystal's electronic permittivity, and is half way between at 0.4 Å.", "The defect is neutral at every Fermi level, with no level found in the gap. No positive state was found to be stable in the gap (though the crossing (+2/0) lies only 0.11 eV inside the valence band). No negative state was found to be stable in the gap (though the crossing (0/−1) lies only 0.33 eV inside the conduction band).", "Counting from the valence-band top, the study from r²SCAN's energies, in HSE06's gap of 1.7 eV, has (0/−1) at 0.95 eV. That puts (0/−1) 0.74 eV below HSE06's conduction-band bottom.", "At a charge of 0, with three unpaired electrons and 99% of the atoms' spin on one Co, it has 4 Sb at 2.72 to 2.77 Å and 4 Mg at 3.09 Å, where Mg had 4 Sb at 2.85 Å and 4 Mg at 3.16 Å.", "In DD-RSH-CAM some of the charge is in a band at a charge of +3 and −2, so those are left out.", "At a charge of +2, DD-RSH-CAM leaves a force of 1.0 eV/Å, net of any in the perfect cell, on an atom of a localised state that misses being stable by 0.22 eV, so that state might gain up to some tenths of an eV by relaxing."]}, "run_times": {"this_property": ["Our DFT code, r²SCAN DFPT permittivity and Born charges with their ground state (8 atoms, 72 k-points, 200-point k-mesh for the density and further k-points of its own for the field's response): 97 s on 4 vCPUs (AMD EPYC).", "Our DFT code, RPA@r²SCAN dielectric matrix at one q-point with its ground state (8 atoms, 4 k-points, 786 empty bands, 150 eV screening cutoff): 21 s on 16 vCPUs (AMD EPYC).", "Our DFT code, DD-RSH-CAM single point (8 atoms, 75 k-points): 30 s on 16 vCPUs (AMD EPYC).", "Our DFT code, DD-RSH-CAM's screened stand-in single point with band energies (8 atoms, 75 k-points, bands at 3 k-points): 50 s on 16 vCPUs (AMD EPYC).", "Our DFT code, HSE06 single point with band energies (8 atoms, 75 k-points, bands at 3 k-points): 37 s on 16 vCPUs (AMD EPYC).", "Our DFT code, r²SCAN single point with band energies (8 atoms, 147 k-points, bands at 4 k-points): 7 s on 4 vCPUs (AMD EPYC).", "Our DFT code, r²SCAN DFPT Γ-point phonons, permittivity and Born charges with their ground state (8 atoms, 72 k-points, 200-point k-mesh for the density and further k-points of its own for the field's response): 53 s on 16 vCPUs (AMD EPYC).", "pydefect, finite-size charge corrections, 46 runs: 2 to 3 s each on 4 vCPUs, summing to 1.8 min.", "Its runs, timed or not, include those on the perfect crystal, and the semilocal search for the defect's structures."]}}